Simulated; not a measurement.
{"formula": "WB4", "space_group": "P6_3/mmc", "property": "formation and cohesive energy", "units": {"formation energy": "eV per atom", "cohesive energy": "eV per atom"}, "notes": ["These energies are for 0 K, without zero-point motion, and without spin–orbit coupling unless their method names it.", "The starting structure is a calculated one from the Open Quantum Materials Database, with 10 atoms in the primitive cell.", "Two compounds called WB₄ have this group. This is the stoichiometric one, made under high pressure, and a model of the usual one, which is about WB₄.₂, is calculated apart.", "A method without structure_from relaxed the crystal itself. Its time sums all of its runs on this crystal, with any search of magnetic orders. A method with structure_from starts from that ground state, whose runs its time leaves out, and so does one with relaxed_again_from, which then relaxes the crystal by its own method. Runs on elements and free atoms, which many crystals share, are mostly left out too. Machines differ, so like runs' times can differ severalfold. K-points are counted before symmetry."], "calculated": {"the local density approximation": [{"method": "LDA", "program": "our DFT code", "notes": ["Its PAW files were made for PBE, and in tests two programs' LDA formation energies typically differed by 0.01 eV per atom, and by 0.02 in oxides."], "values": {"formation energy": -0.272}, "vCPU_hours": 0.089, "longest_run": "Our DFT code, LDA single point with band energies (10 atoms, 784 k-points, bands at 216 k-points): 9 s on 4 vCPUs (AMD EPYC)"}], "GGAs": [{"method": "AM05", "program": "VASP 6.6.1", "values": {"formation energy": -0.278}}, {"method": "BLYP", "program": "our DFT code", "values": {"formation energy": -0.168}, "vCPU_hours": 0.058, "longest_run": "Our DFT code, BLYP relaxation (10 atoms, 676 k-points, 7 steps): 8 s on 4 vCPUs (AMD EPYC)"}, {"method": "PBE", "program": "our DFT code", "values": {"formation energy": -0.24}, "vCPU_hours": 0.059, "longest_run": "Our DFT code, PBE single point with band energies (10 atoms, 676 k-points, bands at 216 k-points): 8 s on 4 vCPUs (AMD EPYC)"}, {"method": "PBEsol", "program": "our DFT code", "values": {"formation energy": -0.272}, "vCPU_hours": 0.087, "longest_run": "Our DFT code, PBEsol single point with band energies (10 atoms, 676 k-points, bands at 216 k-points): 9 s on 4 vCPUs (AMD EPYC)"}, {"method": "revPBE", "program": "our DFT code", "values": {"formation energy": -0.235}, "vCPU_hours": 0.066, "longest_run": "Our DFT code, revPBE single point (10 atoms, 1,445 k-points): 11 s on 4 vCPUs (AMD EPYC)"}, {"method": "RPBE", "program": "our DFT code", "values": {"formation energy": -0.232}, "vCPU_hours": 0.063, "longest_run": "Our DFT code, RPBE relaxation (10 atoms, 676 k-points, 8 steps): 10 s on 4 vCPUs (AMD EPYC)"}], "GGAs with dispersion forces": [{"method": "BEEF-vdW", "program": "VASP 6.6.1", "values": {"formation energy": -0.229}}, {"method": "optB86b-vdW", "program": "VASP 6.6.1", "values": {"formation energy": -0.24}}, {"method": "optB88-vdW", "program": "VASP 6.6.1", "values": {"formation energy": -0.212}}, {"method": "PBE+D3", "program": "our DFT code", "values": {"formation energy": -0.272}, "vCPU_hours": 0.06, "longest_run": "Our DFT code, PBE+D3 relaxation (10 atoms, 676 k-points, 7 steps): 8 s on 4 vCPUs (AMD EPYC)"}, {"method": "rev-vdW-DF2", "program": "VASP 6.6.1", "values": {"formation energy": -0.239}}, {"method": "revPBE+D3", "program": "our DFT code", "values": {"formation energy": -0.309}, "vCPU_hours": 0.064, "longest_run": "Our DFT code, revPBE+D3 relaxation (10 atoms, 676 k-points, 7 steps): 9 s on 4 vCPUs (Intel Xeon)"}, {"method": "rVV10", "program": "VASP 6.6.1", "values": {"formation energy": -0.194}}, {"method": "vdW-DF-cx", "program": "VASP 6.6.1", "values": {"formation energy": -0.256}}, {"method": "vdW-DF2", "program": "VASP 6.6.1", "values": {"formation energy": -0.13}}, {"method": "vdW-DF3-opt2", "program": "VASP 6.6.1", "values": {"formation energy": -0.242}}], "meta-GGAs": [{"method": "LAK", "program": "VASP 6.6.1", "values": {"formation energy": -0.202}}, {"method": "MS2", "program": "VASP 6.6.1", "values": {"formation energy": -0.154}}, {"method": "revTPSS", "program": "VASP 6.6.1", "notes": ["In our tests this functional took one or more elements, which it isn't run on, to energies that seem too low by over 0.1 eV per atom. A compound could do the same."], "values": {"formation energy": -0.255}}, {"method": "r²SCAN", "program": "our DFT code", "values": {"formation energy": -0.242, "cohesive energy": 6.79}, "vCPU_hours": 0.077, "longest_run": "Our DFT code, r²SCAN relaxation (10 atoms, 676 k-points, 7 steps): 12 s on 4 vCPUs (AMD EPYC)"}, {"method": "r²SCAN", "program": "VASP 6.6.1", "values": {"formation energy": -0.243, "cohesive energy": 6.77}}, {"method": "r²SCAN+D3", "program": "our DFT code", "values": {"formation energy": -0.256}, "vCPU_hours": 0.068, "longest_run": "Our DFT code, r²SCAN+D3 single point (10 atoms, 576 k-points, spin-polarised, light settings): 10 s on 4 vCPUs (AMD EPYC)"}, {"method": "r²SCAN+D4", "program": "our DFT code", "values": {"formation energy": -0.255}, "vCPU_hours": 0.071, "longest_run": "Our DFT code, r²SCAN+D4 single point with band energies (10 atoms, 676 k-points, bands at 216 k-points): 11 s on 4 vCPUs (AMD EPYC)"}, {"method": "r²SCAN+rVV10", "program": "our DFT code", "values": {"formation energy": -0.247, "cohesive energy": 6.97}, "vCPU_hours": 0.1, "longest_run": "Our DFT code, r²SCAN+rVV10 single point (10 atoms, 1,445 k-points): 8 s on 4 vCPUs (AMD EPYC)"}, {"method": "SCAN", "program": "VASP 6.6.1", "values": {"formation energy": -0.183}}, {"method": "r²SCAN+rVV10, corrected for spin–orbit coupling", "program": "our DFT code", "structure_from": "r²SCAN+rVV10", "spin_orbit_shift_from": {"formation energy": "r²SCAN+rVV10+SOC in our DFT code"}, "values": {"formation energy": -0.236}, "vCPU_hours": 0.13, "longest_run": "Our DFT code, r²SCAN+rVV10+SOC single point with density of states (10 atoms, 300 k-points, 2,400-point k-mesh for the density of states): 29 s on 16 vCPUs (Intel Xeon)"}, {"method": "r²SCAN, corrected for spin–orbit coupling", "program": "our DFT code", "structure_from": "r²SCAN", "spin_orbit_shift_from": {"formation energy": "r²SCAN+SOC in our DFT code"}, "values": {"formation energy": -0.231}, "vCPU_hours": 0.031, "longest_run": "Our DFT code, r²SCAN+SOC single point with density of states (10 atoms, 300 k-points, 2,400-point k-mesh for the density of states): 7 s on 16 vCPUs (AMD EPYC)"}], "hybrid functionals": [{"method": "B3LYP", "program": "our DFT code", "values": {"formation energy": -0.176}, "vCPU_hours": 1.7, "longest_run": "Our DFT code, B3LYP relaxation (10 atoms, 243 k-points, 6 steps): 3.0 min on 16 vCPUs (AMD EPYC)"}, {"method": "HSE06", "program": "our DFT code", "values": {"formation energy": -0.246}, "vCPU_hours": 1.2, "longest_run": "Our DFT code, HSE06 single point (10 atoms, 243 k-points, spin-polarised): 1.7 min on 16 vCPUs (AMD EPYC)"}, {"method": "HSE06+D3", "program": "our DFT code", "values": {"formation energy": -0.27}, "vCPU_hours": 0.96, "longest_run": "Our DFT code, HSE06+D3 relaxation (10 atoms, 243 k-points, 6 steps): 95 s on 16 vCPUs (AMD EPYC)"}, {"method": "HSEsol", "program": "our DFT code", "values": {"formation energy": -0.264}, "vCPU_hours": 1.3, "longest_run": "Our DFT code, HSEsol relaxation (10 atoms, 243 k-points, 5 steps): 2.6 min on 16 vCPUs (Intel Xeon)"}, {"method": "PBE0", "program": "our DFT code", "values": {"formation energy": -0.243}, "vCPU_hours": 1.4, "longest_run": "Our DFT code, PBE0 relaxation (10 atoms, 243 k-points, 8 steps): 1.9 min on 16 vCPUs (AMD EPYC)"}, {"method": "r²SCAN0", "program": "our DFT code", "values": {"formation energy": -0.243}, "vCPU_hours": 1.9, "longest_run": "Our DFT code, r²SCAN0 relaxation (10 atoms, 243 k-points, 9 steps): 2.8 min on 16 vCPUs (AMD EPYC)"}, {"method": "r²SCANh", "program": "our DFT code", "values": {"formation energy": -0.243}, "vCPU_hours": 1.4, "longest_run": "Our DFT code, r²SCANh relaxation (10 atoms, 243 k-points, 6 steps): 1.9 min on 16 vCPUs (AMD EPYC)"}, {"method": "HSE06, corrected for spin–orbit coupling", "program": "our DFT code", "structure_from": "HSE06", "spin_orbit_shift_from": {"formation energy": "r²SCAN+SOC in our DFT code"}, "values": {"formation energy": -0.235}, "vCPU_hours": 0.053, "longest_run": "Our DFT code, r²SCAN+SOC single point with density of states (10 atoms, 300 k-points, 2,400-point k-mesh for the density of states): 12 s on 16 vCPUs (Intel Xeon)"}]}, "without_a_value": [{"methods": ["PBE+U in our DFT code"], "why": "Our set-up doesn't run it: PBE+U's Hubbard U and elements' energies were fitted to oxides, and don't hold in an alloy."}, {"methods": ["OFR2 in VASP"], "why": "Our set-up doesn't run it."}]}